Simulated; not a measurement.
{"formula": "K2TlMoCl8", "space_group": "P2/m", "property": "relaxed structure and formation energy", "method": {"name": "r²SCAN+U+rVV10 (U = 2.7 eV on Mo)", "program": "dft", "known_error": "On oxides and halides with a U in our tests, it missed measured formation enthalpies by 0.03 eV per atom and volumes by 2% on average. Its competing phases and elements may have used any of our builds. Put on one zero, their energies agreed within 0.13 meV per atom in nine of ten, but about one magnetic run in fifty ended in another state."}, "notes": ["A learned potential took the relaxation's first steps, and DFT finished it. No distortion of lower symmetry was looked for, except any that an order of spins or orbitals brings, so the crystal may be unstable against one.", "The values with spin–orbit coupling rest on a further run, with no atom moved and the spins started along c. All the others leave it out.", "The hull is built from a list of measured and predicted phases of these elements, in the same method. Most of those were relaxed by a learned potential and then loosely by DFT, which in a few left the potential's cell as it was.", "The energies of the metals with a U, and of O₂, F₂ and Cl₂, each have a shift that is fitted to measured formation enthalpies.", "A label such as Cl1 counts that element's sites, in the structure's order.", "The formation energy is relative to bcc K, hcp Tl, Mo's fitted energy and Cl₂'s fitted energy.", "Our list of phases has no other structure of this formula, so none was compared.", "Its gap is called direct or indirect in the zone of the magnetic cell, which is twice as large as the crystal's primitive cell and folds its bands.", "r²SCAN+U+rVV10 can choose the wrong magnetic order, or give one to a crystal that really has none."], "caution": "Some of these results are doubtful; see the notes after them.", "values": {"formation_energy_eV_per_atom": -1.44, "energy_above_hull_meV_per_atom": 63, "band_gap_eV": 1.52, "gap_is_direct": false, "least_direct_gap_eV": 1.59, "density_g_per_cm3": 3.21, "volume_Å3_per_atom": 28.58, "magnetic_order": "antiferromagnetic", "kind_of_order_is_decided_in_this_method": true, "net_moment_μB_per_formula_unit": 0.0, "formation_energy_with_spin_orbit_eV_per_atom": -1.432, "band_gap_with_spin_orbit_eV": 1.53, "dimensions_of_bonding": 3, "is_polar": false, "nearest_neighbours_Å": {"Mo–Cl": 2.44, "Tl–Cl": 2.48, "K–Cl": 3.0}, "neighbours": {"K": "6 Cl (2 at 3.00, 2 at 3.05 and 2 at 3.15 Å) [KCl₆ octahedron, angles 81 to 101°]", "Tl": "6 Cl (2 at 2.48 and 4 at 2.72 Å) [TlCl₆ octahedron, angles 78 to 102°]", "Mo": "6 Cl (2 at 2.44 and 4 at 2.50 Å) [MoCl₆ octahedron, angles 86 to 94°]", "Cl1": "1 Tl at 2.48 Å and 2 K at 3.05 Å", "Cl2": "1 Mo at 2.44 Å and 2 K at 3.00 Å", "Cl3": "1 Mo at 2.50 Å, 1 Tl at 2.72 Å (Mo–Cl–Tl 98°) and 1 K at 3.15 Å"}, "shortest_distances_of_other_pairs_Å": {"K–K": 3.82, "Tl–Mo": 3.95}, "lowest_mixture_of_other_formulas": [{"formula": "K2MoCl6", "space_group": "I4/m", "share_of_atoms": 0.562, "formation_energy_eV_per_atom": -1.676, "structure_is_from": "our own calculations"}, {"formula": "KTlCl4", "space_group": "I4_1/a", "share_of_atoms": 0.25, "formation_energy_eV_per_atom": -1.349, "structure_is_from": "the Materials Project"}, {"formula": "Tl2MoCl6", "space_group": "Fm-3m", "share_of_atoms": 0.188, "formation_energy_eV_per_atom": -1.191, "structure_is_from": "the Materials Project"}], "energy_above_that_mixture_meV_per_atom": 63}, "structure": {"cell": {"a": 6.183, "b": 7.894, "c": 7.028, "beta": 90.89}, "sites": [["K", "2i", 0, 0.258, 0], ["Tl", "1g", 0.5, 0, 0.5], ["Mo", "1h", 0.5, 0.5, 0.5], ["Cl", "2m", 0.2988, 0, 0.1927], ["Cl", "2n", 0.3015, 0.5, 0.1976], ["Cl", "4o", 0.2625, 0.2683, 0.6198]], "relaxed_in": "r²SCAN+U+rVV10 (U = 2.7 eV on Mo)", "before_relaxation": {"source": "a calculated one from the Alexandria database", "space_group": "P2/m", "cell": {"a": 6.548, "b": 8.972, "c": 6.916, "beta": 91.92}, "sites": [["K", "2i", 0, 0.2572, 0], ["Tl", "1g", 0.5, 0, 0.5], ["Mo", "1h", 0.5, 0.5, 0.5], ["Cl", "2m", 0.2284, 0, 0.1798], ["Cl", "2n", 0.3034, 0.5, 0.2048], ["Cl", "4o", 0.288, 0.31, 0.6233]]}}, "notes_on_the_results": {"notes": ["The crystal's relaxation moved far from the starting structure.", "Through its 6 Cl, Tl shares edges with 2 Mo. Through its 6 Cl, Mo shares edges with 2 Tl. That count leaves out K.", "Occupations of the d shells' natural orbitals, out of 1 for each spin, with U = 2.7 eV on Mo: Mo, majority 0.99 × 2, 0.96, 0.36, 0.33 and minority 0.30, 0.27, 0.11, 0.10, 0.07.", "The gap in r²SCAN+U+rVV10 may be too narrow, but a U on Mo or W can also open a gap in a crystal that is really a metal."]}, "run_times": {"relaxation_and_ground_state": ["The learned potential PET-MAD, first guess at the structure, which DFT may not use (12 atoms): 17 s on 4 vCPUs (AMD EPYC).", "r²SCAN+U+rVV10 single point, 10 runs (12 atoms, 24 k-points): from 11 s (light settings) to 46 s (spin-polarised) on 4 vCPUs (Intel Xeon), summing to 4.0 min.", "r²SCAN+U+rVV10 single point, 15 runs (spin-polarised): from 5 s to 41 s (both of those: 24 atoms, 12 k-points, light settings) on 16 vCPUs, summing to 3.6 min.", "r²SCAN+U+rVV10 search for the lowest filling of the orbitals (12 atoms, 8 k-points, spin-polarised, light settings): 2.2 min on 4 vCPUs (Intel Xeon).", "r²SCAN+U+rVV10 relaxation, 2 runs (12 atoms, spin-polarised): 12 s (60 k-points, 2 steps) and 29 s (54 k-points, 11 steps) on 16 vCPUs (Intel Xeon).", "r²SCAN+U+rVV10 single point with band energies, 3 runs (24 atoms, spin-polarised): from 17 s (12 k-points, bands at 11 k-points) to 85 s (54 k-points, bands at 53 k-points) on 16 vCPUs (Intel Xeon), summing to 2.2 min.", "r²SCAN+U+rVV10+SOC single point with band energies (24 atoms, 12 k-points, bands at 11 k-points): 52 s on 16 vCPUs (Intel Xeon).", "Together these used 2.4 vCPU-hours."]}}